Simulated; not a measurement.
{"material": "amorphous Ti₇₀Nb₃₀ oxide", "family": "optical oxide films and glasses", "design": {"base": "Ti", "second": "Nb", "second_percent": 30, "third": null, "third_percent": 0, "fourth": null, "fourth_percent": 0}, "nominal_atomic_percent": {"Nb": 9.52, "O": 68.25, "Ti": 22.22}, "method": "One cell of this glass, which learned potentials quenched from the melt and DFT then relaxed. One cell's values scatter about the glass's. Springs kept the hot anions from pairing. So fast a quench leaves more disorder than a real glass has, and the composition may really crystallise or unmix. VASP then calculated the cells in r²SCAN+rVV10 at one k-point, without spin. A learned potential proposes how the ions follow a strain or a field, and directions in which it slides are pinned. That can leave one cell's modulus a fifth too high. The moduli are Voigt's averages, an upper bound. Neighbours are counted within 1.32 times the cation's usual distance to its three nearest anions, and their means are over the cations. The mean bond length averages each kind of bond's median. The formation energy is from the elements' crystals and molecules, with no correction. The electrons' responses are plain r²SCAN's. The spectrum is of independent electrons on a finer mesh, with the empty bands raised by HSE06's shift. Tauc's line is fitted where α is 30,000 to 200,000 per cm, and no gap is given where it ends well below the cells' lowest transitions. The index is at 633 nm, from ε∞ in a finite field, with that spectrum's dispersion.", "check_against_measurements": {"summary": "Against measurements on dense films and bulk glasses of oxides and oxynitrides, this method's mean error, and its root-mean-square error in a change, were: density 1% low and 5% (45 cases); Young's modulus 18% low and 21% (29 cases); index 1% high and 3% (34 cases); dielectric constant κ 3% low and 37% (76 cases); Tauc gap 13% low and 23% (31 cases, and 1 with no value). Over amorphous materials of all sorts, they were 1% high and 2% for 50 bond lengths, and 1% high and 13% for 53 coordination numbers. No formation energy or thermal conductivity was compared.", "properties": {"density": {"bar": "met", "least_change_taken_as_resolved": "12%"}, "Young's modulus": {"bar": "missed, with an error in a change of 21% (23% among films), against a bar of 11% and 64% for predicting no change", "least_change_taken_as_resolved": "26%"}, "refractive index": {"bar": "missed, with an error in a change of 4.1% among films, against a bar of 3.5% and 19% for predicting no change", "least_change_taken_as_resolved": "7%"}, "dielectric constant κ": {"bar": "missed, with an error in a change of 37% (45% among films), against a bar of 15% and 90% for predicting no change", "least_change_taken_as_resolved": "57%"}, "Tauc gap": {"bar": "missed, with an error in a change of 23%, against a bar of 9% and 39% for predicting no change", "least_change_taken_as_resolved": "26%"}, "mean bond length": {"bar": "missed, with an error in a change of 2.7% among films, against a bar of 2% and 22% for predicting no change", "least_change_taken_as_resolved": "4%"}, "mean coordination number": {"bar": "missed, with an error in a change of 13% (15% among films), against a bar of 10% and 69% for predicting no change", "least_change_taken_as_resolved": "17%"}}}, "atoms_in_the_cell": {"Nb": 10, "O": 69, "Ti": 22}, "density_g_per_cm3": 4.003, "youngs_modulus_gpa": 96.609, "mean_coordination": 5.469, "mean_bond_length_angstrom": 1.929, "formation_energy_ev_per_atom": -3.128, "static_dielectric_constant": 25.329, "refractive_index": 2.314, "tauc_gap_ev": 4.117, "bulk_modulus_gpa": 92.267, "shear_modulus_gpa": 36.443, "electronic_dielectric_constant": 5.042, "hse06_gap_between_levels_at_gamma_ev": 4.21, "failures": [], "structure_from_the_learned_potential": {"cubic_cell_side_angstrom": 10.848, "positions_angstrom": {"Nb": [[4.615, 9.428, 1.705], [4.514, 7.666, 9.376], [1.653, 5.557, 0.238], [10.594, 2.875, 4.415], [9.627, 8.979, 6.418], [6.228, 6.064, 4.96], [9.304, 10.801, 10.148], [1.584, 8.009, 8.156], [4.913, 9.092, 4.708], [6.115, 1.784, 8.835]], "O": [[0.982, 6.478, 9.267], [0.389, 2.317, 6.142], [8.409, 10.342, 0.892], [1.832, 9.946, 7.893], [2.676, 8.519, 9.809], [8.976, 1.924, 4.63], [0.118, 6.311, 3.103], [6.188, 1.594, 5.07], [1.886, 3.386, 4.472], [4.021, 9.722, 6.194], [7.443, 5.601, 6.727], [4.455, 0.129, 4.07], [8.802, 7.896, 1.908], [5.665, 6.139, 9.2], [5.052, 8.337, 0.322], [10.54, 0.78, 8.59], [4.535, 3.077, 3.591], [6.69, 2.72, 2.097], [9.89, 4.548, 4.936], [4.184, 2.542, 6.512], [6.844, 4.156, 4.537], [4.015, 3.238, 0.699], [0.006, 3.026, 2.469], [8.137, 9.89, 8.971], [5.82, 0.499, 7.442], [7.253, 0.393, 3.152], [6.066, 5.145, 0.909], [3.788, 8.448, 3.069], [7.632, 1.411, 9.683], [6.534, 9.727, 5.361], [0.523, 1.027, 3.696], [2.491, 1.894, 2.217], [0.527, 10.316, 1.862], [2.752, 6.107, 4.407], [7.88, 6.748, 4.533], [2.31, 5.129, 2.005], [1.776, 1.343, 10.812], [4.931, 4.972, 6.166], [1.838, 2.084, 8.138], [10.761, 9.561, 10.346], [10.447, 5.77, 0.335], [0.154, 10.296, 5.789], [1.588, 7.626, 1.252], [5.576, 8.844, 8.466], [4.863, 7.354, 5.521], [8.472, 10.69, 6.526], [10.074, 7.555, 5.362], [6.838, 3.122, 7.364], [8.251, 5.246, 9.378], [1.703, 7.376, 6.425], [4.601, 1.207, 9.851], [7.921, 8.216, 6.942], [3.02, 10.212, 0.917], [9.173, 9.85, 3.951], [3.47, 7.078, 7.918], [1.315, 8.668, 3.843], [5.665, 3.654, 9.359], [6.24, 9.014, 2.774], [5.061, 0.546, 1.573], [10.353, 3.601, 8.934], [1.476, 3.91, 10.448], [8.436, 4.975, 2.29], [10.221, 1.525, 0.182], [2.491, 0.927, 5.93], [3.464, 5.98, 10.484], [2.336, 4.663, 6.859], [9.979, 5.845, 7.419], [10.534, 8.522, 7.929], [5.594, 5.881, 3.259]], "Ti": [[0.205, 10.098, 3.79], [4.823, 4.66, 10.675], [3.557, 1.425, 0.486], [3.136, 6.139, 6.174], [2.914, 3.516, 2.966], [6.743, 4.485, 2.518], [0.55, 2.233, 9.53], [1.766, 7.055, 3.178], [9.612, 6.272, 1.918], [5.75, 1.532, 3.031], [10.109, 5.344, 9.119], [6.869, 4.954, 8.36], [1.452, 9.253, 0.473], [8.037, 9.46, 2.445], [9.163, 5.972, 5.794], [5.802, 3.335, 5.862], [2.225, 2.919, 6.424], [4.302, 0.698, 5.881], [7.0, 9.66, 7.521], [0.671, 1.459, 1.736], [1.021, 0.486, 7.172], [7.818, 0.555, 4.914]]}}, "structure_relaxed_by_dft": {"cubic_cell_side_angstrom": 10.858, "positions_angstrom": {"Nb": [[4.616, 9.43, 1.695], [4.516, 7.664, 9.395], [1.651, 5.578, 0.254], [10.615, 2.879, 4.426], [9.624, 8.982, 6.471], [6.243, 6.07, 4.979], [9.312, 10.819, 10.125], [1.579, 8.007, 8.178], [4.927, 9.097, 4.7], [6.155, 1.786, 8.835]], "O": [[0.983, 6.475, 9.286], [0.387, 2.305, 6.153], [8.428, 10.34, 0.874], [1.814, 9.942, 7.903], [2.682, 8.509, 9.818], [8.98, 1.943, 4.616], [0.11, 6.329, 3.096], [6.2, 1.595, 5.058], [1.894, 3.368, 4.513], [4.057, 9.721, 6.219], [7.468, 5.575, 6.704], [4.433, 0.121, 4.093], [8.79, 7.911, 1.933], [5.664, 6.138, 9.188], [5.074, 8.328, 0.316], [10.537, 0.777, 8.604], [4.505, 3.073, 3.59], [6.665, 2.747, 2.096], [9.929, 4.56, 4.937], [4.184, 2.539, 6.506], [6.816, 4.157, 4.521], [4.013, 3.234, 0.657], [0.087, 3.056, 2.481], [8.171, 9.894, 8.941], [5.849, 0.501, 7.442], [7.251, 0.405, 3.144], [6.059, 5.162, 0.891], [3.788, 8.47, 3.071], [7.67, 1.416, 9.7], [6.558, 9.72, 5.351], [0.507, 1.034, 3.696], [2.511, 1.877, 2.211], [0.576, 10.321, 1.883], [2.742, 6.102, 4.42], [7.895, 6.754, 4.548], [2.322, 5.14, 2.014], [1.793, 1.347, 10.801], [4.961, 4.982, 6.207], [1.825, 2.093, 8.159], [10.78, 9.574, 10.364], [10.446, 5.789, 0.344], [0.14, 10.296, 5.802], [1.596, 7.621, 1.25], [5.587, 8.847, 8.476], [4.854, 7.36, 5.517], [8.479, 10.698, 6.515], [10.086, 7.597, 5.37], [6.841, 3.111, 7.358], [8.247, 5.258, 9.379], [1.675, 7.355, 6.442], [4.633, 1.212, 9.843], [7.914, 8.203, 6.946], [3.039, 10.218, 0.886], [9.187, 9.901, 3.921], [3.48, 7.112, 7.906], [1.327, 8.666, 3.865], [5.697, 3.651, 9.363], [6.229, 9.048, 2.777], [5.052, 0.545, 1.591], [10.334, 3.594, 8.932], [1.432, 3.925, 10.472], [8.445, 4.984, 2.325], [10.254, 1.519, 0.197], [2.48, 0.907, 5.963], [3.455, 5.976, 10.469], [2.369, 4.661, 6.884], [9.984, 5.855, 7.435], [10.524, 8.508, 7.978], [5.617, 5.92, 3.261]], "Ti": [[0.211, 10.105, 3.824], [4.821, 4.654, 10.663], [3.576, 1.419, 0.464], [3.14, 6.156, 6.19], [2.877, 3.51, 2.98], [6.735, 4.521, 2.506], [0.549, 2.261, 9.565], [1.769, 7.061, 3.186], [9.606, 6.29, 1.925], [5.749, 1.551, 3.034], [10.106, 5.343, 9.138], [6.871, 4.96, 8.345], [1.447, 9.266, 0.482], [8.042, 9.497, 2.437], [9.199, 5.99, 5.792], [5.799, 3.336, 5.862], [2.233, 2.92, 6.454], [4.275, 0.681, 5.887], [6.98, 9.658, 7.509], [0.691, 1.46, 1.742], [0.999, 0.485, 7.195], [7.837, 0.569, 4.91]]}}, "run_times": ["melt and quench on the learned potential PET-MAD-S 1.6, 6 runs (101 to 104 atoms): 8,950 to 13,289 s each on 4 vCPUs (AMD EPYC).", "r²SCAN+rVV10 relaxation in VASP, 6 runs (101 to 104 atoms): 556 to 5,742 s each on 16 vCPUs (AMD EPYC, Intel Xeon).", "r²SCAN response to a field in VASP, 4 runs (101 to 104 atoms): 2,069 to 2,973 s each on 16 vCPUs (AMD EPYC, Intel Xeon).", "r²SCAN+rVV10 force constants in VASP, 4 runs (101 to 104 atoms): 619 to 1,450 s each on 16 vCPUs (AMD EPYC, Intel Xeon).", "r²SCAN+rVV10 elastic constants in VASP, 6 runs (101 to 104 atoms): 1,259 to 3,714 s each on 16 vCPUs (AMD EPYC, Intel Xeon).", "HSE06 levels in VASP, 4 runs (101 to 104 atoms): 225 to 266 s each on 16 vCPUs (AMD EPYC, Intel Xeon).", "r²SCAN optical spectrum in VASP, 4 runs (101 to 104 atoms): 647 to 1,047 s each on 16 vCPUs (AMD EPYC, Intel Xeon)."]}